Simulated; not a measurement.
{"material": "amorphous Nb₀.₈Y₀.₂O₂.₃ on GaN", "family": "amorphous insulators on GaN and silicon carbide", "design": {"channel": "GaN", "host": "Nb", "guest": "Y", "share": 0.2, "nitrogen": 0}, "what": "one periodic stack of amorphous Nb₀.₈Y₀.₂O₂.₃ and GaN(0001), with two interfaces", "formula": "Ga120Nb24Y6H18N120O78", "method": "Quenched from the melt with the learned potential PET-MAD, and partly relaxed in r²SCAN with the channel's inner planes held. The barriers use this stack's line-up, HSE06 edges for the channel, and dielectric-dependent PBE0 edges for the vibrating glass. The channel is two mirrored halves, whose backs are capped with hydrogen and face each other across a gap.", "check_against_measurements": {"summary": "Barriers for holes were compared with 18 photoemission values from three groups, mostly of simple oxides on GaN. A change of insulator within one group's values was 0.63 eV off, against 1.03 eV for predicting no change, but among the metal oxides alone it was hardly better than predicting no change. Barriers for electrons failed the same check (1.6 eV off, no better than no change), and oxynitrides, the interface's own dipole and the other properties are unchecked.", "properties": {"barrier for holes": {"bar": "missed, with an error in a change of 0.63 eV, where 0.5 was allowed and predicting no change gives 1.03", "least_change_taken_as_resolved": "0.65 eV"}}, "failed": {"barrier for electrons": "an error in a change of 1.63 eV, against a bar of 0.50 and 1.60 for predicting no change"}}, "known_limit": "Against 12 measured cases on GaN and SiC, ten of this method's conduction edges were within about 0.8 eV, as often high as low. MgO's was about 3 eV too low, and that of an oxide of Al and Ti 1.5 eV too high. So a change in the barrier for electrons between insulators was no better than predicting none.", "caveats": ["By our own rule, a cell is partly crystallised if its cations' strongest Bragg peak is over half a perfect crystal's. Glassy ones have 0.15 to 0.4 of it, and some lie between.", "The hybrid's gaps of these glasses can miss those of real films by about 2 eV either way. Silica's is 9.9 eV against a measured 8.9 (Afanas'ev and Stesmans, 2000), and MgO's barriers on GaN are 2.3 eV for holes and 0.1 for electrons, against a measured 1.2 and 2.8 (Supardan and colleagues, 2019)."], "quench_ps": 13.8, "partly_crystallised": false, "strongest_bragg_peak_of_the_cations": 0.435, "barriers_ev": {"electrons": 0.434, "holes": 1.715}, "r2scan_gap_at_one_k_point_ev": 1.996, "largest_force_left_ev_angstrom": 0.126, "structure_from_learned_potential": {"lattice_angstrom": [[9.567, 5.524, 0.0], [-9.567, 5.524, 0.0], [0.0, 0.0, 51.81]], "sites_fractional": [["Ga", 0.0006, 0.5012, 0.5422], ["Ga", 0.1676, 0.8396, 0.5438], ["Ga", 0.0031, 0.0013, 0.5416], ["Ga", 0.1697, 0.338, 0.5403], ["Ga", 0.3303, 0.6675, 0.5409], ["Ga", 0.3357, 0.1706, 0.5392], ["Ga", 0.5006, 0.4991, 0.5403], ["Ga", 0.6617, 0.8273, 0.5435], ["Ga", 0.5018, 0.0024, 0.5398], ["Ga", 0.6693, 0.3343, 0.5429], ["Ga", 0.8357, 0.6665, 0.5433], ["Ga", 0.8351, 0.1663, 0.5407], ["N", 0.1645, 0.6721, 0.5298], ["N", 0.3338, 0.001, 0.5288], ["N", 0.167, 0.1699, 0.5283], ["N", 0.3351, 0.5028, 0.5285], ["N", 0.4996, 0.8333, 0.5296], ["N", 0.5054, 0.3352, 0.5288], ["N", 0.6688, 0.6668, 0.5296], ["N", 0.8305, 0.9943, 0.5303], ["N", 0.6705, 0.1695, 0.529], ["N", 0.8336, 0.4985, 0.5295], ["N", 0.0014, 0.8352, 0.5298], ["N", 0.0008, 0.3349, 0.5288], ["Ga", 0.1657, 0.6677, 0.492], ["Ga", 0.3325, 0.999, 0.4913], ["Ga", 0.1661, 0.167, 0.491], ["Ga", 0.3335, 0.5003, 0.4911], ["Ga", 0.5004, 0.833, 0.4917], ["Ga", 0.5017, 0.3339, 0.4913], ["Ga", 0.6679, 0.6673, 0.492], ["Ga", 0.8326, 0.9984, 0.492], ["Ga", 0.6677, 0.168, 0.4914], ["Ga", 0.8333, 0.4997, 0.4921], ["Ga", 0.0003, 0.8331, 0.4921], ["Ga", 0.0, 0.334, 0.4914], ["N", 0.0, 0.5, 0.4791], ["N", 0.1667, 0.8333, 0.4791], ["N", 0.0, 0.0, 0.4791], ["N", 0.1667, 0.3333, 0.4791], ["N", 0.3333, 0.6667, 0.4791], ["N", 0.3333, 0.1667, 0.4791], ["N", 0.5, 0.5, 0.4791], ["N", 0.6667, 0.8333, 0.4791], ["N", 0.5, 0.0, 0.4791], ["N", 0.6667, 0.3333, 0.4791], ["N", 0.8333, 0.6667, 0.4791], ["N", 0.8333, 0.1667, 0.4791], ["Ga", 0.0, 0.5, 0.4413], ["Ga", 0.1667, 0.8333, 0.4413], ["Ga", 0.0, 0.0, 0.4413], ["Ga", 0.1667, 0.3333, 0.4413], ["Ga", 0.3333, 0.6667, 0.4413], ["Ga", 0.3333, 0.1667, 0.4413], ["Ga", 0.5, 0.5, 0.4413], ["Ga", 0.6667, 0.8333, 0.4413], ["Ga", 0.5, 0.0, 0.4413], ["Ga", 0.6667, 0.3333, 0.4413], ["Ga", 0.8333, 0.6667, 0.4413], ["Ga", 0.8333, 0.1667, 0.4413], ["N", 0.1667, 0.6667, 0.4289], ["N", 0.3333, 1.0, 0.4289], ["N", 0.1667, 0.1667, 0.4289], ["N", 0.3333, 0.5, 0.4289], ["N", 0.5, 0.8333, 0.4289], ["N", 0.5, 0.3333, 0.4289], ["N", 0.6667, 0.6667, 0.4289], ["N", 0.8333, 1.0, 0.4289], ["N", 0.6667, 0.1667, 0.4289], ["N", 0.8333, 0.5, 0.4289], ["N", 0.0, 0.8333, 0.4289], ["N", 1.0, 0.3333, 0.4289], ["Ga", 0.1667, 0.6667, 0.3912], ["Ga", 0.3333, 1.0, 0.3912], ["Ga", 0.1667, 0.1667, 0.3912], ["Ga", 0.3333, 0.5, 0.3912], ["Ga", 0.5, 0.8333, 0.3912], ["Ga", 0.5, 0.3333, 0.3912], ["Ga", 0.6667, 0.6667, 0.3912], ["Ga", 0.8333, 1.0, 0.3912], ["Ga", 0.6667, 0.1667, 0.3912], ["Ga", 0.8333, 0.5, 0.3912], ["Ga", 0.0, 0.8333, 0.3912], ["Ga", 1.0, 0.3333, 0.3912], ["N", 0.0, 0.5, 0.3788], ["N", 0.1667, 0.8333, 0.3788], ["N", 0.0, 0.0, 0.3788], ["N", 0.1667, 0.3333, 0.3788], ["N", 0.3333, 0.6667, 0.3788], ["N", 0.3333, 0.1667, 0.3788], ["N", 0.5, 0.5, 0.3788], ["N", 0.6667, 0.8333, 0.3788], ["N", 0.5, 0.0, 0.3788], ["N", 0.6667, 0.3333, 0.3788], ["N", 0.8333, 0.6667, 0.3788], ["N", 0.8333, 0.1667, 0.3788], ["Ga", 0.0, 0.5, 0.341], ["Ga", 0.1667, 0.8333, 0.341], ["Ga", 0.0, 0.0, 0.341], ["Ga", 0.1667, 0.3333, 0.341], ["Ga", 0.3333, 0.6667, 0.341], ["Ga", 0.3333, 0.1667, 0.341], ["Ga", 0.5, 0.5, 0.341], ["Ga", 0.6667, 0.8333, 0.341], ["Ga", 0.5, 0.0, 0.341], ["Ga", 0.6667, 0.3333, 0.341], ["Ga", 0.8333, 0.6667, 0.341], ["Ga", 0.8333, 0.1667, 0.341], ["N", 0.1667, 0.6667, 0.3287], ["N", 0.3333, 1.0, 0.3287], ["N", 0.1667, 0.1667, 0.3287], ["N", 0.3333, 0.5, 0.3287], ["N", 0.5, 0.8333, 0.3287], ["N", 0.5, 0.3333, 0.3287], ["N", 0.6667, 0.6667, 0.3287], ["N", 0.8333, 1.0, 0.3287], ["N", 0.6667, 0.1667, 0.3287], ["N", 0.8333, 0.5, 0.3287], ["N", 0.0, 0.8333, 0.3287], ["N", 1.0, 0.3333, 0.3287], ["H", 0.3333, 1.0, 0.309], ["H", 0.1667, 0.1667, 0.309], ["H", 0.3333, 0.5, 0.309], ["H", 0.5, 0.8333, 0.309], ["H", 0.6667, 0.6667, 0.309], ["H", 0.6667, 0.1667, 0.309], ["H", 0.8333, 0.5, 0.309], ["H", 0.0, 0.8333, 0.309], ["H", 1.0, 0.3333, 0.309], ["Ga", 0.0037, 0.5041, 0.9998], ["Ga", 0.1668, 0.8338, 0.0004], ["Ga", 0.9986, 0.9977, 0.0013], ["Ga", 0.1688, 0.3327, 0.0016], ["Ga", 0.3321, 0.6638, 0.9997], ["Ga", 0.3356, 0.1679, 0.9996], ["Ga", 0.5036, 0.5007, 0.0001], ["Ga", 0.6619, 0.8311, 0.9985], ["Ga", 0.4993, 0.995, 0.0004], ["Ga", 0.6741, 0.3335, 0.9995], ["Ga", 0.836, 0.6658, 0.0001], ["Ga", 0.8356, 0.1672, 0.0005], ["N", 0.1668, 0.6675, 0.0127], ["N", 0.3337, 0.0006, 0.012], ["N", 0.1678, 0.1643, 0.0129], ["N", 0.3362, 0.4984, 0.0127], ["N", 0.4986, 0.8302, 0.013], ["N", 0.5061, 0.3342, 0.0119], ["N", 0.6686, 0.6676, 0.0119], ["N", 0.8298, 0.9977, 0.0121], ["N", 0.6675, 0.1642, 0.0123], ["N", 0.8357, 0.4992, 0.0126], ["N", 0.0, 0.8332, 0.0129], ["N", 0.0029, 0.3365, 0.0124], ["Ga", 0.1668, 0.6667, 0.05], ["Ga", 0.3334, 0.0001, 0.0498], ["Ga", 0.1672, 0.1661, 0.0503], ["Ga", 0.3342, 0.5004, 0.0501], ["Ga", 0.5001, 0.8328, 0.05], ["Ga", 0.5012, 0.3337, 0.0497], ["Ga", 0.667, 0.6672, 0.0496], ["Ga", 0.832, 0.9991, 0.0498], ["Ga", 0.6666, 0.1663, 0.0499], ["Ga", 0.8336, 0.4998, 0.05], ["Ga", 0.0, 0.8331, 0.0503], ["Ga", 0.0004, 0.3342, 0.0501], ["N", 0.0, 0.5, 0.0625], ["N", 0.1667, 0.8333, 0.0625], ["N", 0.0, 0.0, 0.0625], ["N", 0.1667, 0.3333, 0.0625], ["N", 0.3333, 0.6667, 0.0625], ["N", 0.3333, 0.1667, 0.0625], ["N", 0.5, 0.5, 0.0625], ["N", 0.6667, 0.8333, 0.0625], ["N", 0.5, 0.0, 0.0625], ["N", 0.6667, 0.3333, 0.0625], ["N", 0.8333, 0.6667, 0.0625], ["N", 0.8333, 0.1667, 0.0625], ["Ga", 0.0, 0.5, 0.1003], ["Ga", 0.1667, 0.8333, 0.1003], ["Ga", 0.0, 0.0, 0.1003], ["Ga", 0.1667, 0.3333, 0.1003], ["Ga", 0.3333, 0.6667, 0.1003], ["Ga", 0.3333, 0.1667, 0.1003], ["Ga", 0.5, 0.5, 0.1003], ["Ga", 0.6667, 0.8333, 0.1003], ["Ga", 0.5, 0.0, 0.1003], ["Ga", 0.6667, 0.3333, 0.1003], ["Ga", 0.8333, 0.6667, 0.1003], ["Ga", 0.8333, 0.1667, 0.1003], ["N", 0.1667, 0.6667, 0.1126], ["N", 0.3333, 1.0, 0.1126], ["N", 0.1667, 0.1667, 0.1126], ["N", 0.3333, 0.5, 0.1126], ["N", 0.5, 0.8333, 0.1126], ["N", 0.5, 0.3333, 0.1126], ["N", 0.6667, 0.6667, 0.1126], ["N", 0.8333, 1.0, 0.1126], ["N", 0.6667, 0.1667, 0.1126], ["N", 0.8333, 0.5, 0.1126], ["N", 0.0, 0.8333, 0.1126], ["N", 1.0, 0.3333, 0.1126], ["Ga", 0.1667, 0.6667, 0.1504], ["Ga", 0.3333, 1.0, 0.1504], ["Ga", 0.1667, 0.1667, 0.1504], ["Ga", 0.3333, 0.5, 0.1504], ["Ga", 0.5, 0.8333, 0.1504], ["Ga", 0.5, 0.3333, 0.1504], ["Ga", 0.6667, 0.6667, 0.1504], ["Ga", 0.8333, 1.0, 0.1504], ["Ga", 0.6667, 0.1667, 0.1504], ["Ga", 0.8333, 0.5, 0.1504], ["Ga", 0.0, 0.8333, 0.1504], ["Ga", 1.0, 0.3333, 0.1504], ["N", 0.0, 0.5, 0.1627], ["N", 0.1667, 0.8333, 0.1627], ["N", 0.0, 0.0, 0.1627], ["N", 0.1667, 0.3333, 0.1627], ["N", 0.3333, 0.6667, 0.1627], ["N", 0.3333, 0.1667, 0.1627], ["N", 0.5, 0.5, 0.1627], ["N", 0.6667, 0.8333, 0.1627], ["N", 0.5, 0.0, 0.1627], ["N", 0.6667, 0.3333, 0.1627], ["N", 0.8333, 0.6667, 0.1627], ["N", 0.8333, 0.1667, 0.1627], ["Ga", 0.0, 0.5, 0.2005], ["Ga", 0.1667, 0.8333, 0.2005], ["Ga", 0.0, 0.0, 0.2005], ["Ga", 0.1667, 0.3333, 0.2005], ["Ga", 0.3333, 0.6667, 0.2005], ["Ga", 0.3333, 0.1667, 0.2005], ["Ga", 0.5, 0.5, 0.2005], ["Ga", 0.6667, 0.8333, 0.2005], ["Ga", 0.5, 0.0, 0.2005], ["Ga", 0.6667, 0.3333, 0.2005], ["Ga", 0.8333, 0.6667, 0.2005], ["Ga", 0.8333, 0.1667, 0.2005], ["N", 0.1667, 0.6667, 0.2129], ["N", 0.3333, 1.0, 0.2129], ["N", 0.1667, 0.1667, 0.2129], ["N", 0.3333, 0.5, 0.2129], ["N", 0.5, 0.8333, 0.2129], ["N", 0.5, 0.3333, 0.2129], ["N", 0.6667, 0.6667, 0.2129], ["N", 0.8333, 1.0, 0.2129], ["N", 0.6667, 0.1667, 0.2129], ["N", 0.8333, 0.5, 0.2129], ["N", 0.0, 0.8333, 0.2129], ["N", 1.0, 0.3333, 0.2129], ["H", 0.3333, 1.0, 0.2326], ["H", 0.1667, 0.1667, 0.2326], ["H", 0.3333, 0.5, 0.2326], ["H", 0.5, 0.8333, 0.2326], ["H", 0.6667, 0.6667, 0.2326], ["H", 0.6667, 0.1667, 0.2326], ["H", 0.8333, 0.5, 0.2326], ["H", 0.0, 0.8333, 0.2326], ["H", 1.0, 0.3333, 0.2326], ["O", 0.3304, 0.4609, 0.9193], ["O", 0.1771, 0.3127, 0.966], ["Y", 0.6944, 0.6821, 0.9411], ["Y", 0.5146, 0.1612, 0.9428], ["Nb", 0.7609, 0.6981, 0.6489], ["Nb", 0.4239, 0.9944, 0.8797], ["O", 0.9144, 0.7362, 0.9182], ["Nb", 0.8347, 0.1798, 0.643], ["O", 0.9337, 0.2435, 0.8749], ["O", 0.3084, 0.4939, 0.6885], ["O", 0.3899, 0.8042, 0.8742], ["Nb", 0.1704, 0.5156, 0.6001], ["O", 0.0965, 0.0902, 0.8731], ["O", 0.8401, 0.6599, 0.965], ["O", 0.6473, 0.6112, 0.6788], ["O", 0.4205, 0.121, 0.6159], ["O", 0.5168, 0.779, 0.6836], ["O", 0.635, 0.8097, 0.9633], ["O", 0.1239, 0.7493, 0.6778], ["O", 0.8743, 0.4927, 0.9176], ["Nb", 0.23, 0.0533, 0.5983], ["O", 0.8587, 0.0446, 0.9182], ["O", 0.7539, 0.9437, 0.8711], ["O", 0.6893, 0.0496, 0.6671], ["O", 0.347, 0.5531, 0.617], ["O", 0.6109, 0.7697, 0.6358], ["O", 0.8903, 0.0663, 0.6247], ["O", 0.0008, 0.6471, 0.8681], ["O", 0.8721, 0.8751, 0.6603], ["O", 0.0324, 0.3335, 0.6178], ["Nb", 0.5273, 0.6247, 0.6003], ["O", 0.7045, 0.3157, 0.964], ["O", 0.7224, 0.2003, 0.9185], ["Nb", 0.6608, 0.7546, 0.8784], ["O", 0.1645, 0.1912, 0.924], ["O", 0.5008, 0.4965, 0.9633], ["Nb", 0.4227, 0.6857, 0.8228], ["O", 0.7596, 0.2899, 0.6266], ["O", 0.2508, 0.6255, 0.7563], ["O", 0.4828, 0.4915, 0.5758], ["O", 0.2958, 0.6422, 0.5756], ["O", 0.6159, 0.7806, 0.5787], ["O", 0.4527, 0.3925, 0.7083], ["Nb", 0.5878, 0.1559, 0.6016], ["O", 0.494, 0.9864, 0.9651], ["Y", 0.855, 0.5179, 0.6037], ["O", 0.5352, 0.6724, 0.8506], ["O", 0.859, 0.1549, 0.576], ["O", 0.8778, 0.201, 0.9651], ["O", 0.3632, 0.8407, 0.6459], ["O", 0.7024, 0.4273, 0.8723], ["O", 0.8465, 0.7652, 0.8711], ["O", 0.6509, 0.5829, 0.8985], ["O", 0.9698, 0.2266, 0.6666], ["O", 0.5016, 0.6437, 0.7328], ["Nb", 0.2712, 0.3286, 0.7074], ["O", 0.8495, 0.6536, 0.5773], ["O", 0.1505, 0.9364, 0.635], ["Nb", 0.3381, 0.3543, 0.9444], ["O", 0.1634, 0.1634, 0.6178], ["O", 0.6752, 0.324, 0.5797], ["Nb", 0.8679, 0.3435, 0.9404], ["O", 0.898, 0.6545, 0.6414], ["Nb", 0.0286, 0.6872, 0.9409], ["Nb", 0.1941, 0.677, 0.8678], ["O", 0.5127, 0.854, 0.8128], ["Nb", 0.9996, 0.1437, 0.9429], ["Nb", 0.1597, 0.776, 0.6456], ["O", 0.4064, 0.5684, 0.7937], ["O", 0.1868, 0.8925, 0.5791], ["Nb", 0.5525, 0.8899, 0.6488], ["O", 0.0086, 0.4945, 0.5779], ["O", 0.616, 0.0785, 0.8716], ["Nb", 0.5087, 0.36, 0.8842], ["O", 0.1594, 0.7107, 0.9174], ["O", 0.6542, 0.5826, 0.6188], ["O", 0.5914, 0.7735, 0.9098], ["O", 0.2391, 0.3638, 0.7433], ["O", 0.3785, 0.3914, 0.8705], ["O", 0.6225, 0.0206, 0.6205], ["O", 0.3613, 0.1958, 0.9643], ["Y", 0.1618, 0.3154, 0.8885], ["O", 0.1399, 0.8194, 0.9651], ["Y", 0.0594, 0.0738, 0.6547], ["Nb", 0.3507, 0.5493, 0.7577], ["O", 0.4722, 0.3159, 0.9197], ["Nb", 0.0532, 0.9193, 0.8612], ["Y", 0.4472, 0.8041, 0.9405], ["O", 0.2223, 0.8974, 0.8684], ["Nb", 0.5003, 0.6199, 0.6963], ["O", 0.1568, 0.3464, 0.5765], ["O", 0.0098, 0.3234, 0.9251], ["O", 0.316, 0.6545, 0.9654], ["O", 0.9838, 0.01, 0.9659], ["O", 0.0462, 0.9268, 0.8285], ["O", 0.4345, 0.1734, 0.8736], ["Nb", 0.7832, 0.1104, 0.8898], ["O", 0.426, 0.9832, 0.9145], ["O", 0.0441, 0.0386, 0.5771], ["O", 0.24, 0.6507, 0.8335], ["O", 0.1789, 0.1615, 0.6911], ["Nb", 0.0129, 0.1797, 0.595], ["O", 0.1059, 0.6115, 0.6229], ["O", 0.5216, 0.0336, 0.5748], ["Nb", 0.8418, 0.592, 0.8889], ["O", 0.9911, 0.5135, 0.963], ["O", 0.335, 0.1849, 0.5744], ["O", 0.1702, 0.5194, 0.8808]]}, "structure_after_r2scan": {"lattice_angstrom": [[9.567, 5.524, 0.0], [-9.567, 5.524, 0.0], [0.0, 0.0, 51.81]], "sites_fractional": [["Ga", 0.0016, 0.5016, 0.5413], ["Ga", 0.167, 0.8403, 0.5437], ["Ga", 0.0014, 0.0011, 0.5412], ["Ga", 0.1676, 0.3364, 0.5406], ["Ga", 0.3323, 0.6669, 0.5423], ["Ga", 0.334, 0.1704, 0.5393], ["Ga", 0.5004, 0.4999, 0.5407], ["Ga", 0.662, 0.8291, 0.5426], ["Ga", 0.5006, 0.0021, 0.5399], ["Ga", 0.6688, 0.3335, 0.5427], ["Ga", 0.8346, 0.6657, 0.5434], ["Ga", 0.8338, 0.1666, 0.54], ["N", 0.1682, 0.6734, 0.5303], ["N", 0.333, 0.0017, 0.5289], ["N", 0.1657, 0.1694, 0.5283], ["N", 0.3338, 0.5017, 0.5287], ["N", 0.4983, 0.8334, 0.5295], ["N", 0.5044, 0.3354, 0.5292], ["N", 0.6683, 0.6669, 0.5296], ["N", 0.8304, 0.9954, 0.5298], ["N", 0.6686, 0.1687, 0.5288], ["N", 0.8334, 0.4982, 0.5294], ["N", 0.0004, 0.8346, 0.5298], ["N", 0.0004, 0.3347, 0.5284], ["Ga", 0.1671, 0.6683, 0.4922], ["Ga", 0.3324, 0.9992, 0.4914], ["Ga", 0.1661, 0.1671, 0.491], ["Ga", 0.3333, 0.5003, 0.4914], ["Ga", 0.4998, 0.8329, 0.4917], ["Ga", 0.5016, 0.3342, 0.4914], ["Ga", 0.6677, 0.6671, 0.492], ["Ga", 0.8327, 0.9986, 0.4918], ["Ga", 0.6672, 0.1678, 0.4913], ["Ga", 0.8331, 0.4997, 0.492], ["Ga", 0.0001, 0.833, 0.4921], ["Ga", 0.0002, 0.334, 0.4912], ["N", 0.0, 0.5, 0.4791], ["N", 0.1667, 0.8333, 0.4791], ["N", 0.0, 0.0, 0.4791], ["N", 0.1667, 0.3333, 0.4791], ["N", 0.3333, 0.6667, 0.4791], ["N", 0.3333, 0.1667, 0.4791], ["N", 0.5, 0.5, 0.4791], ["N", 0.6667, 0.8333, 0.4791], ["N", 0.5, 0.0, 0.4791], ["N", 0.6667, 0.3333, 0.4791], ["N", 0.8333, 0.6667, 0.4791], ["N", 0.8333, 0.1667, 0.4791], ["Ga", 0.0, 0.5, 0.4413], ["Ga", 0.1667, 0.8333, 0.4413], ["Ga", 0.0, 0.0, 0.4413], ["Ga", 0.1667, 0.3333, 0.4413], ["Ga", 0.3333, 0.6667, 0.4413], ["Ga", 0.3333, 0.1667, 0.4413], ["Ga", 0.5, 0.5, 0.4413], ["Ga", 0.6667, 0.8333, 0.4413], ["Ga", 0.5, 0.0, 0.4413], ["Ga", 0.6667, 0.3333, 0.4413], ["Ga", 0.8333, 0.6667, 0.4413], ["Ga", 0.8333, 0.1667, 0.4413], ["N", 0.1667, 0.6667, 0.4289], ["N", 0.3333, 1.0, 0.4289], ["N", 0.1667, 0.1667, 0.4289], ["N", 0.3333, 0.5, 0.4289], ["N", 0.5, 0.8333, 0.4289], ["N", 0.5, 0.3333, 0.4289], ["N", 0.6667, 0.6667, 0.4289], ["N", 0.8333, 1.0, 0.4289], ["N", 0.6667, 0.1667, 0.4289], ["N", 0.8333, 0.5, 0.4289], ["N", 0.0, 0.8333, 0.4289], ["N", 1.0, 0.3333, 0.4289], ["Ga", 0.1667, 0.6667, 0.3912], ["Ga", 0.3333, 1.0, 0.3912], ["Ga", 0.1667, 0.1667, 0.3912], ["Ga", 0.3333, 0.5, 0.3912], ["Ga", 0.5, 0.8333, 0.3912], ["Ga", 0.5, 0.3333, 0.3912], ["Ga", 0.6667, 0.6667, 0.3912], ["Ga", 0.8333, 1.0, 0.3912], ["Ga", 0.6667, 0.1667, 0.3912], ["Ga", 0.8333, 0.5, 0.3912], ["Ga", 0.0, 0.8333, 0.3912], ["Ga", 1.0, 0.3333, 0.3912], ["N", 0.0, 0.5, 0.3788], ["N", 0.1667, 0.8333, 0.3788], ["N", 0.0, 0.0, 0.3788], ["N", 0.1667, 0.3333, 0.3788], ["N", 0.3333, 0.6667, 0.3788], ["N", 0.3333, 0.1667, 0.3788], ["N", 0.5, 0.5, 0.3788], ["N", 0.6667, 0.8333, 0.3788], ["N", 0.5, 0.0, 0.3788], ["N", 0.6667, 0.3333, 0.3788], ["N", 0.8333, 0.6667, 0.3788], ["N", 0.8333, 0.1667, 0.3788], ["Ga", 0.0, 0.5, 0.341], ["Ga", 0.1667, 0.8333, 0.341], ["Ga", 0.0, 0.0, 0.341], ["Ga", 0.1667, 0.3333, 0.341], ["Ga", 0.3333, 0.6667, 0.341], ["Ga", 0.3333, 0.1667, 0.341], ["Ga", 0.5, 0.5, 0.341], ["Ga", 0.6667, 0.8333, 0.341], ["Ga", 0.5, 0.0, 0.341], ["Ga", 0.6667, 0.3333, 0.341], ["Ga", 0.8333, 0.6667, 0.341], ["Ga", 0.8333, 0.1667, 0.341], ["N", 0.1667, 0.6667, 0.3287], ["N", 0.3333, 1.0, 0.3287], ["N", 0.1667, 0.1667, 0.3287], ["N", 0.3333, 0.5, 0.3287], ["N", 0.5, 0.8333, 0.3287], ["N", 0.5, 0.3333, 0.3287], ["N", 0.6667, 0.6667, 0.3287], ["N", 0.8333, 1.0, 0.3287], ["N", 0.6667, 0.1667, 0.3287], ["N", 0.8333, 0.5, 0.3287], ["N", 0.0, 0.8333, 0.3287], ["N", 1.0, 0.3333, 0.3287], ["H", 0.3333, 1.0, 0.309], ["H", 0.1667, 0.1667, 0.309], ["H", 0.3333, 0.5, 0.309], ["H", 0.5, 0.8333, 0.309], ["H", 0.6667, 0.6667, 0.309], ["H", 0.6667, 0.1667, 0.309], ["H", 0.8333, 0.5, 0.309], ["H", 0.0, 0.8333, 0.309], ["H", 1.0, 0.3333, 0.309], ["Ga", 0.0018, 0.5027, 0.9996], ["Ga", 0.1654, 0.8327, 0.9999], ["Ga", 0.9977, 0.9974, 0.0017], ["Ga", 0.1668, 0.3319, 0.0015], ["Ga", 0.3318, 0.6645, 0.9989], ["Ga", 0.3333, 0.1675, 1.0], ["Ga", 0.5011, 0.4992, 0.0], ["Ga", 0.6619, 0.8311, 0.9986], ["Ga", 0.4997, 0.9955, 0.0007], ["Ga", 0.6727, 0.3325, 0.9999], ["Ga", 0.8345, 0.6648, 0.0004], ["Ga", 0.8338, 0.1663, 0.0009], ["N", 0.166, 0.6668, 0.0122], ["N", 0.332, 0.9995, 0.0118], ["N", 0.1662, 0.1644, 0.013], ["N", 0.3344, 0.4985, 0.0123], ["N", 0.498, 0.8295, 0.0128], ["N", 0.5048, 0.3338, 0.0119], ["N", 0.6671, 0.6663, 0.0118], ["N", 0.8294, 0.9975, 0.0123], ["N", 0.6671, 0.1645, 0.0127], ["N", 0.8351, 0.4989, 0.0126], ["N", 0.9995, 0.8323, 0.0127], ["N", 0.0014, 0.3361, 0.0123], ["Ga", 0.1668, 0.6667, 0.0498], ["Ga", 0.333, 0.9998, 0.0498], ["Ga", 0.167, 0.1664, 0.0504], ["Ga", 0.334, 0.5006, 0.05], ["Ga", 0.4999, 0.8326, 0.05], ["Ga", 0.5011, 0.3337, 0.0498], ["Ga", 0.6667, 0.667, 0.0497], ["Ga", 0.8318, 0.9991, 0.05], ["Ga", 0.6666, 0.1663, 0.0502], ["Ga", 0.8336, 0.4998, 0.0501], ["Ga", 0.0001, 0.833, 0.0503], ["Ga", 0.0003, 0.3344, 0.0502], ["N", 0.0, 0.5, 0.0625], ["N", 0.1667, 0.8333, 0.0625], ["N", 0.0, 0.0, 0.0625], ["N", 0.1667, 0.3333, 0.0625], ["N", 0.3333, 0.6667, 0.0625], ["N", 0.3333, 0.1667, 0.0625], ["N", 0.5, 0.5, 0.0625], ["N", 0.6667, 0.8333, 0.0625], ["N", 0.5, 0.0, 0.0625], ["N", 0.6667, 0.3333, 0.0625], ["N", 0.8333, 0.6667, 0.0625], ["N", 0.8333, 0.1667, 0.0625], ["Ga", 0.0, 0.5, 0.1003], ["Ga", 0.1667, 0.8333, 0.1003], ["Ga", 0.0, 0.0, 0.1003], ["Ga", 0.1667, 0.3333, 0.1003], ["Ga", 0.3333, 0.6667, 0.1003], ["Ga", 0.3333, 0.1667, 0.1003], ["Ga", 0.5, 0.5, 0.1003], ["Ga", 0.6667, 0.8333, 0.1003], ["Ga", 0.5, 0.0, 0.1003], ["Ga", 0.6667, 0.3333, 0.1003], ["Ga", 0.8333, 0.6667, 0.1003], ["Ga", 0.8333, 0.1667, 0.1003], ["N", 0.1667, 0.6667, 0.1126], ["N", 0.3333, 1.0, 0.1126], ["N", 0.1667, 0.1667, 0.1126], ["N", 0.3333, 0.5, 0.1126], ["N", 0.5, 0.8333, 0.1126], ["N", 0.5, 0.3333, 0.1126], ["N", 0.6667, 0.6667, 0.1126], ["N", 0.8333, 1.0, 0.1126], ["N", 0.6667, 0.1667, 0.1126], ["N", 0.8333, 0.5, 0.1126], ["N", 0.0, 0.8333, 0.1126], ["N", 1.0, 0.3333, 0.1126], ["Ga", 0.1667, 0.6667, 0.1504], ["Ga", 0.3333, 1.0, 0.1504], ["Ga", 0.1667, 0.1667, 0.1504], ["Ga", 0.3333, 0.5, 0.1504], ["Ga", 0.5, 0.8333, 0.1504], ["Ga", 0.5, 0.3333, 0.1504], ["Ga", 0.6667, 0.6667, 0.1504], ["Ga", 0.8333, 1.0, 0.1504], ["Ga", 0.6667, 0.1667, 0.1504], ["Ga", 0.8333, 0.5, 0.1504], ["Ga", 0.0, 0.8333, 0.1504], ["Ga", 1.0, 0.3333, 0.1504], ["N", 0.0, 0.5, 0.1627], ["N", 0.1667, 0.8333, 0.1627], ["N", 0.0, 0.0, 0.1627], ["N", 0.1667, 0.3333, 0.1627], ["N", 0.3333, 0.6667, 0.1627], ["N", 0.3333, 0.1667, 0.1627], ["N", 0.5, 0.5, 0.1627], ["N", 0.6667, 0.8333, 0.1627], ["N", 0.5, 0.0, 0.1627], ["N", 0.6667, 0.3333, 0.1627], ["N", 0.8333, 0.6667, 0.1627], ["N", 0.8333, 0.1667, 0.1627], ["Ga", 0.0, 0.5, 0.2005], ["Ga", 0.1667, 0.8333, 0.2005], ["Ga", 0.0, 0.0, 0.2005], ["Ga", 0.1667, 0.3333, 0.2005], ["Ga", 0.3333, 0.6667, 0.2005], ["Ga", 0.3333, 0.1667, 0.2005], ["Ga", 0.5, 0.5, 0.2005], ["Ga", 0.6667, 0.8333, 0.2005], ["Ga", 0.5, 0.0, 0.2005], ["Ga", 0.6667, 0.3333, 0.2005], ["Ga", 0.8333, 0.6667, 0.2005], ["Ga", 0.8333, 0.1667, 0.2005], ["N", 0.1667, 0.6667, 0.2129], ["N", 0.3333, 1.0, 0.2129], ["N", 0.1667, 0.1667, 0.2129], ["N", 0.3333, 0.5, 0.2129], ["N", 0.5, 0.8333, 0.2129], ["N", 0.5, 0.3333, 0.2129], ["N", 0.6667, 0.6667, 0.2129], ["N", 0.8333, 1.0, 0.2129], ["N", 0.6667, 0.1667, 0.2129], ["N", 0.8333, 0.5, 0.2129], ["N", 0.0, 0.8333, 0.2129], ["N", 1.0, 0.3333, 0.2129], ["H", 0.3333, 1.0, 0.2326], ["H", 0.1667, 0.1667, 0.2326], ["H", 0.3333, 0.5, 0.2326], ["H", 0.5, 0.8333, 0.2326], ["H", 0.6667, 0.6667, 0.2326], ["H", 0.6667, 0.1667, 0.2326], ["H", 0.8333, 0.5, 0.2326], ["H", 0.0, 0.8333, 0.2326], ["H", 1.0, 0.3333, 0.2326], ["O", 0.3209, 0.4509, 0.9181], ["O", 0.1684, 0.3114, 0.9658], ["Y", 0.6853, 0.6753, 0.941], ["Y", 0.5068, 0.1618, 0.9438], ["Nb", 0.7488, 0.6823, 0.6478], ["Nb", 0.4071, 0.9806, 0.8825], ["O", 0.8964, 0.7253, 0.9182], ["Nb", 0.8103, 0.1728, 0.6441], ["O", 0.9171, 0.2255, 0.8741], ["O", 0.2905, 0.4931, 0.6881], ["O", 0.3683, 0.7837, 0.8854], ["Nb", 0.1639, 0.5074, 0.6018], ["O", 0.0805, 0.0686, 0.8731], ["O", 0.8368, 0.6557, 0.965], ["O", 0.6286, 0.6055, 0.6777], ["O", 0.4068, 0.1198, 0.6159], ["O", 0.5007, 0.7733, 0.6834], ["O", 0.6392, 0.8116, 0.9633], ["O", 0.0964, 0.7444, 0.6782], ["O", 0.8536, 0.4786, 0.9179], ["Nb", 0.2196, 0.052, 0.5985], ["O", 0.8548, 0.0379, 0.9187], ["O", 0.75, 0.9338, 0.8707], ["O", 0.6724, 0.0465, 0.6681], ["O", 0.3256, 0.5323, 0.6188], ["O", 0.5609, 0.7685, 0.6326], ["O", 0.874, 0.0692, 0.6242], ["O", 0.9877, 0.6434, 0.869], ["O", 0.8479, 0.8656, 0.6553], ["O", 0.0245, 0.3346, 0.6175], ["Nb", 0.5033, 0.6373, 0.598], ["O", 0.6998, 0.3147, 0.9644], ["O", 0.7125, 0.1886, 0.9193], ["Nb", 0.6495, 0.7451, 0.8783], ["O", 0.1566, 0.183, 0.9243], ["O", 0.4936, 0.4944, 0.9631], ["Nb", 0.3998, 0.6896, 0.8251], ["O", 0.7498, 0.2916, 0.6265], ["O", 0.2361, 0.6373, 0.7507], ["O", 0.4839, 0.4998, 0.5762], ["O", 0.3245, 0.6413, 0.5777], ["O", 0.6159, 0.7908, 0.5774], ["O", 0.432, 0.3919, 0.7081], ["Nb", 0.5758, 0.1546, 0.6019], ["O", 0.4995, 0.9918, 0.9656], ["Y", 0.8585, 0.5113, 0.6024], ["O", 0.5192, 0.6708, 0.8514], ["O", 0.8515, 0.157, 0.5753], ["O", 0.8707, 0.1946, 0.9654], ["O", 0.3373, 0.8413, 0.6465], ["O", 0.6876, 0.42, 0.8712], ["O", 0.8293, 0.7489, 0.8702], ["O", 0.6357, 0.5716, 0.8985], ["O", 0.9526, 0.2218, 0.6663], ["O", 0.4875, 0.6417, 0.7326], ["Nb", 0.2496, 0.3282, 0.7073], ["O", 0.847, 0.648, 0.5773], ["O", 0.1299, 0.9302, 0.6345], ["Nb", 0.3305, 0.3518, 0.9442], ["O", 0.1479, 0.1588, 0.6179], ["O", 0.6737, 0.3218, 0.5793], ["Nb", 0.8576, 0.3337, 0.9404], ["O", 0.8888, 0.6409, 0.6407], ["Nb", 0.0098, 0.678, 0.9421], ["Nb", 0.1759, 0.6609, 0.8766], ["O", 0.4866, 0.8621, 0.8173], ["Nb", 0.9937, 0.1384, 0.9437], ["Nb", 0.1319, 0.768, 0.6459], ["O", 0.3732, 0.5856, 0.7934], ["O", 0.1805, 0.8937, 0.5789], ["Nb", 0.5226, 0.8851, 0.6504], ["O", 0.0193, 0.5027, 0.5766], ["O", 0.5968, 0.051, 0.8738], ["Nb", 0.4962, 0.352, 0.8844], ["O", 0.1276, 0.6916, 0.9152], ["O", 0.6427, 0.6046, 0.6181], ["O", 0.5947, 0.7736, 0.9107], ["O", 0.222, 0.3726, 0.7426], ["O", 0.3623, 0.3731, 0.8693], ["O", 0.6075, 0.0267, 0.6222], ["O", 0.3519, 0.1938, 0.9647], ["Y", 0.1461, 0.2919, 0.8878], ["O", 0.1331, 0.8135, 0.9642], ["Y", 0.0383, 0.0693, 0.6543], ["Nb", 0.3309, 0.5585, 0.7568], ["O", 0.4637, 0.3128, 0.9202], ["Nb", 0.0402, 0.8974, 0.8615], ["Y", 0.4574, 0.8149, 0.9404], ["O", 0.216, 0.8887, 0.8691], ["Nb", 0.4842, 0.6125, 0.6964], ["O", 0.1485, 0.3404, 0.5765], ["O", 0.9995, 0.3153, 0.9249], ["O", 0.3222, 0.6622, 0.9644], ["O", 0.9831, 0.0059, 0.9663], ["O", 0.0384, 0.9088, 0.8288], ["O", 0.4303, 0.1647, 0.876], ["Nb", 0.7718, 0.0941, 0.8903], ["O", 0.4054, 0.9822, 0.9175], ["O", 0.0312, 0.0356, 0.5769], ["O", 0.2324, 0.6591, 0.8404], ["O", 0.1595, 0.1623, 0.6903], ["Nb", 0.9999, 0.1751, 0.5949], ["O", 0.0999, 0.6106, 0.6223], ["O", 0.5123, 0.0337, 0.5749], ["Nb", 0.8255, 0.5794, 0.8891], ["O", 0.9854, 0.51, 0.9627], ["O", 0.3232, 0.1833, 0.5743], ["O", 0.1453, 0.4907, 0.8822]]}, "definitions": "The barrier for holes is the channel's valence edge less the insulator's, and that for electrons is the insulator's conduction edge less the channel's. By our own rule, the glass's valence edge passes over one filled level for every 20 anions, which in oxides usually puts it 0.2 to 0.7 eV under the highest, and with nitrogen can put it further. Its conduction edge passes over up to as many empty levels that are spread over fewer than ten atoms.", "run_times": ["r²SCAN and HSE06 on the channel's crystal (4 atoms): 11 s on 16 vCPUs (Intel Xeon).", "melt, quench and vibrations of the glass with PET-MAD, 6 runs (99 atoms): 2,454 to 2,585 s each on 4 vCPUs (AMD EPYC).", "r²SCAN relaxation of the glass in the DFT code, 6 runs (99 atoms): 217 to 1,347 s each on 16 vCPUs (AMD EPYC, Intel Xeon).", "levels of the glass in the DFT code, once with HSE06 and twice with dielectric-dependent PBE0, 6 runs (99 atoms): 314 to 1,065 s each on 16 vCPUs (AMD EPYC, Intel Xeon).", "melt and quench of the insulator on the channel with PET-MAD, 10 runs (276 atoms): 580 to 2,749 s each on 16 vCPUs (AMD EPYC, Intel Xeon).", "r²SCAN relaxation of the stack in the DFT code, 10 runs (366 atoms): 575 to 932 s each on 16 vCPUs (Intel Xeon)."]}